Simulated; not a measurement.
{"formula": "Ge4SeS3", "space_group": "P-1", "property": "electric field gradients and quadrupole couplings", "method": {"name": "r²SCAN+rVV10", "program": "dft", "known_error": "In our tests on 74 crystals, 83 quadrupole couplings of various elements lay typically 10% from the measured ones, and within 25% four times in five, though small ones can be far off."}, "notes": ["The gradients are for atoms at rest. Vzz is the tensor's principal value of largest size. A coupling is the size of eQVzz/h, for the isotope's tabulated quadrupole moment Q (Stone, IAEA, INDC(NDS)-0833, 2021). A site's number counts its element's sites in the structure's order.", "The remaining notes are on the crystal's structure and ground state.", "The gap in r²SCAN+rVV10 is typically 20 to 30% too narrow, by our tests."], "structure": {"cell": {"a": 5.772, "b": 5.772, "c": 11.264, "alpha": 101.97, "beta": 101.65, "gamma": 101.43}, "sites": [["Ge", "2i", 0.114, 0.2517, 0.117], ["Ge", "2i", 0.2436, 0.624, 0.6295], ["Ge", "2i", 0.2426, 0.8628, 0.3712], ["Ge", "2i", 0.3783, 0.2492, 0.8776], ["Se", "2i", 0.2989, 0.2984, 0.3498], ["S", "2i", 0.194, 0.2135, 0.6569], ["S", "2i", 0.2077, 0.6945, 0.1495], ["S", "2i", 0.2967, 0.8087, 0.8512]], "relaxed_in": "r²SCAN+rVV10", "starting_structure": "an ordered model of a disordered alloy, made by putting other elements into a structure from the Materials Project or the Crystallography Open Database and relaxing it with the learned potential PET-OMat"}, "values": {"sites": {"Ge1": {"Vzz_1e21_V_per_m2": -8.61, "asymmetry": 0.22, "isotope": "73Ge", "quadrupole_coupling_size_MHz": 40.8, "highest_NQR_line_MHz": 6.77}, "Ge2": {"Vzz_1e21_V_per_m2": -8.41, "asymmetry": 0.3, "isotope": "73Ge", "quadrupole_coupling_size_MHz": 39.8, "highest_NQR_line_MHz": 6.59}, "Ge3": {"Vzz_1e21_V_per_m2": -8.63, "asymmetry": 0.32, "isotope": "73Ge", "quadrupole_coupling_size_MHz": 40.9, "highest_NQR_line_MHz": 6.76}, "Ge4": {"Vzz_1e21_V_per_m2": -8.9, "asymmetry": 0.24, "isotope": "73Ge", "quadrupole_coupling_size_MHz": 42.2, "highest_NQR_line_MHz": 6.99}, "Se": {"Vzz_1e21_V_per_m2": -10.9, "asymmetry": 0.19}, "S1": {"Vzz_1e21_V_per_m2": -6.78, "asymmetry": 0.2, "Vzz_axis": "at 71° to its shortest bond (to Ge)", "isotope": "33S", "quadrupole_coupling_size_MHz": 11.4, "highest_NQR_line_MHz": 5.72}, "S2": {"Vzz_1e21_V_per_m2": -6.28, "asymmetry": 0.03, "Vzz_axis": "at 58° to its shortest bond (to Ge)", "isotope": "33S", "quadrupole_coupling_size_MHz": 10.5, "highest_NQR_line_MHz": 5.27}, "S3": {"Vzz_1e21_V_per_m2": -6.4, "asymmetry": 0.05, "Vzz_axis": "at 56° to its shortest bond (to Ge)", "isotope": "33S", "quadrupole_coupling_size_MHz": 10.7, "highest_NQR_line_MHz": 5.37}}}, "ground_state": {"method": "r²SCAN+rVV10", "program": "dft", "energy_above_hull_meV_per_atom": 27, "magnetic_order": "none"}, "notes_on_the_results": {"notes": ["By Löwdin's projections, S1's p orbital along the axis of Vzz holds 1.63 electrons, and the two across it 1.41 each on average; S2's p orbital along the axis of Vzz holds 1.62 electrons, and the two across it 1.41 each on average; S3's p orbital along the axis of Vzz holds 1.62 electrons, and the two across it 1.41 each on average. These counts move charge from anions to cations, so they compare only between sites with like neighbours, and to about 0.03 electron. In our tests such counts followed large changes of a gradient, but not always those of about 10%."]}, "run_times": {"this_property": ["r²SCAN+rVV10 single point with electric field gradients (16 atoms, 120 k-points): 14 s on 16 vCPUs (Intel Xeon).", "r²SCAN+rVV10 single point (16 atoms, 120 k-points): 15 s on 16 vCPUs (AMD EPYC).", "Together these used 7.7 vCPU-minutes."]}}